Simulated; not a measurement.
{"formula": "Mg5SeS4", "space_group": "I4/mmm", "property": "Bader charges", "method": {"name": "r²SCAN, with Bader's analysis of the density", "program": "our DFT code", "known_error": "In our tests on over 100 crystals, our DFT code's and VASP's mean charges of an element differed by 0.01 e in the median, and by about 0.3 e at most, in perchlorates, where our DFT code's match a calculation with all the electrons."}, "notes": ["A Bader charge is not an oxidation state: in a salt it's usually smaller, and in an alloy it also counts how the atoms share the space.", "Our own script averages the atoms' charges, and gives any maximum of the density on a bond between two like atoms of a non-metal or metalloid to those atoms.", "The remaining notes are on the crystal's structure and ground state.", "The gap in r²SCAN is typically 20 to 30% too narrow, by our tests."], "values": {"mean_charges_e": {"Mg": 1.71, "Se": -1.68, "S": -1.71}, "mean_basin_volumes_Å3": {"Mg": 5.7, "Se": 32.5, "S": 30.2}}, "structure": {"cell": {"a": 3.722, "c": 26.273}, "sites": [["Mg", "2a", 0, 0, 0], ["Mg", "4e", 0, 0, 0.2003], ["Mg", "4e", 0, 0, 0.3964], ["Se", "2b", 0, 0, 0.5], ["S", "4e", 0, 0, 0.1018], ["S", "4e", 0, 0, 0.2989]], "relaxed_in": "r²SCAN", "starting_structure": "a calculated one from the Alexandria database"}, "ground_state": {"method": "r²SCAN", "program": "our DFT code", "energy_above_hull_meV_per_atom": 13, "magnetic_order": "none"}, "run_times": {"this_property": ["Our DFT code, r²SCAN single point with Bader charges (10 atoms, 200 k-points): 7 s on 4 vCPUs (AMD EPYC)."]}}